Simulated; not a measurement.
{"formula": "HoCuS2", "space_group": "Pnma", "property": "refractive index and optical absorption", "method": {"name": "r²SCAN by independent particles, moved to HSE06's gap, without excitons, local fields, phonons or spin–orbit coupling", "program": "our DFT code"}, "notes": ["The 4f electrons of Ho are held in the core, so every transition from or to them is missing, and the real crystal can absorb light below these onsets.", "The onsets share the error of HSE06's gap. In our tests on 80 compounds of Cu or Ag, HSE06 missed the measured gap by 0.35 eV on average, and was usually too narrow.", "The remaining notes are on the crystal's structure and ground state.", "Ho is calculated as trivalent, with its 4f electrons held in the core, so their moment and levels are left out. Its PAW file is pslibrary's, regenerated with an added f projector that was set by agreement with VASP.", "r²SCAN puts Cu's and Ag's filled d levels too high, so such a compound's gap is typically 0.6 to 1.1 eV too narrow, and can close."], "structure": {"cell": {"a": 13.345, "b": 3.925, "c": 6.225}, "sites": [["Ho", "4c", 0.1342, 0.25, 0.0009], ["Cu", "4c", 0.4562, 0.25, 0.1225], ["S", "4c", 0.2965, 0.25, 0.258], ["S", "4c", 0.4606, 0.25, 0.7452]], "relaxed_in": "r²SCAN", "starting_structure": "a measured one from the Crystallography Open Database"}, "values": {"refractive_index_at_long_wavelengths": 2.59, "electronic_permittivity": 6.68, "refractive_index_at_589_nm": 2.79, "refractive_index_at_589_nm_by_polarisation": {"along a": 2.67, "along b": 2.84, "along c": 2.85}, "birefringence_at_long_wavelengths": 0.12, "birefringence_at_589_nm": 0.182, "abbe_number": null, "onset_of_direct_absorption_at_1_per_μm_eV": 2.94, "onset_above_band_gap_eV": 0.31, "onset_of_direct_absorption_at_10_per_μm_eV": 3.31, "direct_absorption_at_589_nm_per_μm": 0, "efficiency_of_an_ideal_solar_cell_0.5_μm_thick_by_direct_absorption_percent": 4.9}, "ground_state": {"method": "r²SCAN", "program": "our DFT code", "energy_above_hull_meV_per_atom": 0, "magnetic_order_without_4f_moments": "none"}, "notes_on_the_results": {"notes": ["Every transition is moved up by 0.74 eV, which makes the least direct gap 2.70 eV, as in HSE06. The band gap in HSE06 is 2.63 eV, and without phonons nothing is absorbed between the two.", "The transition across r²SCAN's least direct gap, at Γ, is forbidden or nearly so: its Kane energy 2|p|²/m is under 0.01 eV. The first transition at that point whose mean Kane energy is 1 eV or more lies 0.67 eV higher.", "Some polarisation reaches 1 per μm at 2.90 eV, and at 3.02 eV all of them do, a spread of 0.12 eV. By axis, it is first reached at 3.02 eV along a, 2.90 eV along b and 2.96 eV along c.", "Up to 10 eV, the mean ε₂, smoothed, has peaks of 8.5 at 3.8 eV, 6.9 at 6.2 eV and 7.4 at 7.4 eV.", "The mean index rises by 0.2016 from 656 to 486 nm, for an Abbe number of 8.9, which doesn't count, since the crystal absorbs at or near those wavelengths.", "Sunlight (AM1.5G) offers 4.8 mA/cm² above the band gap of 2.63 eV, of which a film 500 nm thick on a mirror, with no reflection at its front, absorbs 2.3 by direct transitions. With only the radiative loss of a perfect absorber with that gap, a film's efficiency would be 4.9%."], "on_the_method": {"known_error": "We have no test with 4f electrons held in the core, and in our tests on 54 other crystals with direct gaps over 1.2 eV, it missed the refractive index measured below the gap by 3% on average."}}, "run_times": {"this_property": ["Our DFT code, HSE06 single point with band energies (16 atoms, 30 k-points, bands at 6 k-points): 3.0 min on 16 vCPUs (AMD EPYC).", "Our DFT code, r²SCAN single point with independent-particle optics, 2 runs (16 atoms, 60 k-points): 27 s (1 k-point for the optics, 46 empty bands) and 8.7 min (83 empty bands) on 4 vCPUs (AMD EPYC).", "Together these used 85 vCPU-minutes."]}}